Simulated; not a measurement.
{"formula": "EuCdBi2", "space_group": "I4/mmm", "property": "relaxed structure and formation energy", "method": {"name": "r²SCAN+rVV10", "program": "our DFT code"}, "notes": ["A learned potential took the relaxation's first steps, and DFT finished it. No distortion of lower symmetry was looked for, except any that an order of spins or orbitals brings, so the crystal may be unstable against one.", "The values with spin–orbit coupling rest on a further run, with no atom moved and the spins started along c. All the others leave it out. In our tests on six compounds, our DFT code and VASP differed by 0.01 eV per atom on average in the coupling's effect on the formation energy.", "The hull is built from a list of measured and predicted phases of these elements, in the same method. Most of those were relaxed by a learned potential and then loosely by DFT, which in a few left the potential's cell as it was.", "Without spin–orbit coupling, which lowers free atoms of Tl, Pb, Bi and Po, the cohesive energy is too high.", "A label such as Bi1 counts that element's sites, in the structure's order.", "Our list of phases has no other structure of this formula, so none was compared.", "r²SCAN can make the volume of a compound of divalent Eu 5% too small."], "caution": "Some of these results are doubtful; see the notes after them.", "values": {"formation_energy_eV_per_atom": -0.602, "energy_above_hull_meV_per_atom": 0, "cohesive_energy_eV_per_atom": 2.81, "band_gap_eV": 0.0, "states_at_fermi_level_per_eV_per_atom": null, "unenhanced_sommerfeld_coefficient_mJ_per_K2_per_mol_of_atoms": null, "density_g_per_cm3": 9.71, "volume_Å3_per_atom": 29.16, "magnetic_order": "antiferromagnetic", "kind_of_order_is_decided_in_this_method": true, "net_moment_μB_per_formula_unit": 0.0, "formation_energy_with_spin_orbit_eV_per_atom": -0.59, "band_gap_with_spin_orbit_eV": 0.0, "states_at_fermi_level_with_spin_orbit_per_eV_per_atom": null, "dimensions_of_bonding": 3, "is_polar": false, "nearest_neighbours_Å": {"Cd–Bi": 3.06, "Bi–Bi": 3.26, "Eu–Bi": 3.39}, "neighbours": {"Eu": "8 Bi (4 at 3.39 and 4 at 3.43 Å) and 4 Cd at 3.75 Å [distorted cuboctahedron]", "Cd": "4 Bi at 3.06 Å, 4 Cd at 3.26 Å and 4 Eu at 3.75 Å", "Bi1": "4 Bi at 3.26 Å and 4 Eu at 3.43 Å", "Bi2": "4 Cd at 3.06 Å and 4 Eu at 3.39 Å"}, "lowest_mixture_of_other_formulas": [{"formula": "EuCd2Bi2", "space_group": "P-3m1", "share_of_atoms": 0.625, "formation_energy_eV_per_atom": -0.465, "structure_is_by_analogy": true}, {"formula": "EuBi2", "space_group": "Cmcm", "share_of_atoms": 0.375, "formation_energy_eV_per_atom": -0.763, "structure_is_from": "the Materials Project"}], "energy_above_that_mixture_meV_per_atom": -26}, "structure": {"cell": {"a": 4.61, "c": 21.955}, "sites": [["Eu", "4e", 0, 0, 0.1155], ["Cd", "4d", 0, 0.5, 0.25], ["Bi", "4c", 0, 0.5, 0], ["Bi", "4e", 0, 0, 0.3417]], "relaxed_in": "r²SCAN+rVV10", "before_relaxation": {"source": "a calculated one, made by putting other elements into a structure from the Materials Project or the Crystallography Open Database and relaxing it with the learned potential PET-OMat", "space_group": "I4/mmm", "cell": {"a": 4.698, "c": 21.973}, "sites": [["Eu", "4e", 0, 0, 0.1191], ["Cd", "4d", 0, 0.5, 0.25], ["Bi", "4c", 0, 0.5, 0], ["Bi", "4e", 0, 0, 0.3452]]}}, "notes_on_the_results": {"notes": ["The formation energy is relative to distorted bcc Eu (antiferromagnetic in r²SCAN+rVV10), hcp Cd and rhombohedral Bi.", "The relaxed crystal is itself among the listed phases, one built by analogy with a form of SrCdBi₂.", "It has no gap, as the valence and conduction bands overlap, by at least 0.13 eV. r²SCAN puts europium's filled 4f states too high, which often closes a gap. In that functional the crystal's electrons nearly fill whole bands, so the real one may well be a semiconductor.", "r²SCAN+rVV10 can choose the wrong magnetic order in a metal.", "No value is given for the states at the Fermi level or the Sommerfeld coefficient, since the k-mesh may be too coarse for them."], "on_the_method": {"known_error": "On compounds with a large volume per atom in our tests, it missed measured formation enthalpies by 0.06 eV per atom and volumes by 1.7% on average. Its competing phases and elements may have used any of our builds. Put on one zero, their energies agreed within 0.13 meV per atom in nine of ten, but about one magnetic run in fifty ended in another state."}}, "run_times": {"relaxation_and_ground_state": ["Our DFT code, r²SCAN+rVV10 single point, 4 runs (8 atoms, spin-polarised): from 17 s (75 k-points) to 31 s (243 k-points, light settings) on 4 vCPUs (Intel Xeon), summing to 92 s.", "Our DFT code, r²SCAN+rVV10 single point, 8 runs (spin-polarised): from 10 s (16 atoms, 100 k-points, light settings) to 45 s (16 atoms, 256 k-points) on 16 vCPUs (Intel Xeon), summing to 2.5 min.", "Our DFT code, r²SCAN+rVV10 relaxation (8 atoms, 243 k-points, spin-polarised, 5 steps): 15 s on 16 vCPUs (Intel Xeon).", "Our DFT code, r²SCAN+rVV10 single point with band energies (16 atoms, 256 k-points, bands at 75 k-points, spin-polarised): 76 s on 16 vCPUs (Intel Xeon).", "Our DFT code, r²SCAN+rVV10 single point with density of states (16 atoms, 50 k-points, 400-point k-mesh for the density of states, spin-polarised): 35 s on 16 vCPUs (Intel Xeon).", "Our DFT code, r²SCAN+rVV10+SOC single point with density of states (16 atoms, 50 k-points, 400-point k-mesh for the density of states): 2.2 min on 16 vCPUs (Intel Xeon).", "Together these used 1.9 vCPU-hours."]}}